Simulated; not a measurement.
{"film": "amorphous In–Ga–Zn oxide (In:Ga:Zn = 3:1:1)", "defect": "one added H", "method": "Plane-wave PAW DFT in VASP 6.6.1, with the potentials In_d, Ga_d_GW, Zn, O and H, at 450 eV, in a periodic amorphous cell of about 72 metal atoms, made self-consistent at the one k-point (¼, ¼, ¼). Each run begins with a rough one in PBEsol, which in a charged cell gives a BRMIX warning, as it starts from neutral atoms. Every run is a single point at a structure that r²SCAN relaxed in our DFT code, in a cell that a learned potential had quenched. A defect's structure is a minimum from a search about one site. It needn't be the lowest there, nor its charge the stable one. The cell has one defect for about 100 O, and a uniform background cancels any charge. Its O are matched to the perfect film's by the least movement, which also names any vacant site, and a distance from the defect is from the nearest of that site and its H. r²SCAN and LAK are meta-GGAs, and HSE06 is a screened hybrid. A quadrupole coupling, as NMR sees it, is C_Q = eQV_zz/h, where V_zz is the largest principal value in size of the electric field gradient at the nucleus, with the atoms at rest and no spin. η is that tensor's asymmetry, from 0 to 1, and near 1 the sign of C_Q means little. Q is 2.85783 for ²H, −25.58 for ¹⁷O, 772 for ¹¹⁵In, 107 for ⁷¹Ga and 122 for ⁶⁷Zn, in mb (Pyykkö, Mol. Phys. 116, 1328, 2018), the last good to 8%. The cores are frozen, so their polarisation is left out. The atoms described are any H, any hydroxyl's O, the nearest metal to any H on metal and, where electrons are trapped, the nearby metal or pair of metals whose spheres gain most s electrons in r²SCAN. Beside an H, those must also match the metals that hold the electrons in our DFT code. If that leaves no O or no metal, the most changed one is added, which is that within 4 Å whose 1s level the defect moves most, up or down. In, Ga and Zn count as bonded to O within 2.65, 2.35 and 2.5 Å, and to H within 2.45, 2.2 and 2.25, and H to O within 1.3.", "film's_making": "The film is modelled by 8 cubic, periodic and stoichiometric cells of 168 atoms, with no surface and no hydrogen of their own. A learned potential cooled each from a melt, at 10 K/ps from 1,900 to 700 K, at no pressure. r²SCAN relaxed the cells to zero pressure, though a cube keeps a shear stress of about 1 GPa, and aged them: it put a vacancy (neutral, and +2) or a proton at each O, or a hydride beside each metal atom, relaxed, undid that and relaxed again, and kept any form that was over 0.04 eV lower with no O–O or metal–metal bond. A wider search can still find lower ones. A sputtered or ALD film isn't made so, and its structure may differ.", "known_errors": "Against PySCF's r²SCAN with all electrons in 11 small molecules, the gradients at In, Ga and Zn were on average 10 to 12% too small with the usual potentials, and 2 to 4% with semicore ones, which free the next s and p shells. With either they were about 4% too small at O, and 3% too large at H. In four cells of amorphous InGaZnO₄, semicore potentials raised In's by 10%, Ga's by 9% and Zn's by 4%. No value here is corrected for that. In five defects' cells with the usual potentials, a cutoff of 600 eV or four k-points moved an element's in r²SCAN by under 1% on average. No larger cell was tried, and no second code has repeated a film.", "lab_check": "Against seven measured couplings of Zn, Ga and O in crystalline oxides and hydroxides, r²SCAN's median miss was 20%, which misses our bar of 15%, LAK's 20% and HSE06's 18%. r²SCAN's were 20 to 26% too small at three Ga, 43% at the one Zn, and up to 17% too large at three O. With semicore potentials, which we tried afterwards, its median miss was 18%. We found none at In or H, or in a film.", "series": "Quadrupole couplings: added H atoms in amorphous In–Ga–Zn oxide (In:Ga:Zn = 3:1:1)", "cell": {"name": "cell 2, site 160", "atoms_with_no_defect": "In42 Ga14 Zn14 O98", "side_Å": 12.91, "film's_density_g/cm³": 6.27}, "charge": "+1", "hydrogen_is": "a hydroxyl", "atoms_within_4_Å_of_the_defect_or_described_below,_by_their_numbers_in_this_cell,_xyz_in_Å": "H 168: 0.00 0.00 0.00; O 113: -0.46 0.34 0.78; O 160: -0.98 1.17 -1.81; O 145: 1.98 1.19 -0.54; In 28: 1.00 1.60 1.71; In 2: -2.03 1.92 -0.19; In 26: -1.88 -1.09 1.98; O 137: 0.31 -1.73 -2.50; In 14: 0.92 1.72 -2.39; In 31: -1.43 -0.70 -2.69; O 82: -3.22 0.50 0.79; O 121: 1.23 -0.08 3.16; O 124: -2.72 -2.25 0.47; Ga 55: 3.51 0.26 -1.03; O 83: -1.71 0.48 3.33; O 92: -1.48 3.21 1.36; O 104: 3.27 -1.43 -1.66; In 23: 1.58 -2.23 2.88; O 86: -0.56 -2.15 3.31", "nuclei": [{"nucleus": "²H of atom 168", "is": "a hydroxyl's H", "neighbours_(and_how_many_O_each_metal_has)": "nearest O at 0.969 and 2.37 Å; its O has In at 2.14 Å (6 O), In at 2.34 Å (6 O), In at 2.43 Å (5 O)", "C_Q_MHz": {"r²SCAN": 0.291, "LAK": 0.292, "HSE06": 0.293}, "η": {"r²SCAN": 0.04, "LAK": 0.04, "HSE06": 0.04}}, {"nucleus": "¹⁷O of atom 113", "is": "a hydroxyl's O", "neighbours_(and_how_many_O_each_metal_has)": "In at 2.14 Å (6 O), In at 2.34 Å (6 O), In at 2.43 Å (5 O); H at 0.969 Å", "from_the_defect_Å": 0.97, "in_the_perfect_film": "In at 2.06 Å (6 O), In at 2.15 Å (5 O), In at 2.19 Å (5 O)", "moved_from_there_Å": 0.14, "in_the_perfect_film_in_r²SCAN": {"C_Q_MHz": 5.33, "η": 0.8}, "C_Q_MHz": {"r²SCAN": -5.84, "LAK": -6.12, "HSE06": -5.82}, "η": {"r²SCAN": 0.77, "LAK": 0.69, "HSE06": 0.8}}, {"nucleus": "¹¹⁵In of atom 2", "is": "the most changed metal within 4 Å", "neighbours": "O at 2.07, 2.10, 2.10, 2.14 and 2.43 Å; nearest metal Ga at 3.38 Å", "from_the_defect_Å": 2.8, "in_the_perfect_film": "O at 2.07, 2.10, 2.12, 2.19 and 2.22 Å; nearest metal Ga at 3.40 Å", "moved_from_there_Å": 0.12, "in_the_perfect_film_in_r²SCAN": {"C_Q_MHz": 199, "η": 0.59}, "C_Q_MHz": {"r²SCAN": 176, "LAK": 174, "HSE06": 185}, "η": {"r²SCAN": 0.7, "LAK": 0.72, "HSE06": 0.71}}], "other_atoms_within_4_Å": {"columns": "the atom (and its neighbours), its distance from the defect in Å, C_Q in MHz in the perfect film in r²SCAN, the same here in r²SCAN, LAK and HSE06, and η here in r²SCAN", "rows": ["O 160 (In3) 2.37 5.04 6.08 5.66 6.34 0.22", "O 145 (In2GaZn) 2.37 2.56 2.71 -2.53 2.82 0.94", "In 28 (6 O) 2.54 -302 197 193 206 0.76", "In 26 (6 O, was 5 O) 2.94 199 -352 -349 -374 0.88", "O 137 (In2Ga, was In4) 3.06 3.19 -3.77 -3.47 -4.00 0.84", "In 14 (5 O, was 6 O) 3.09 -208 123 121 131 0.64", "In 31 (5 O) 3.12 302 189 186 201 0.84", "O 82 (In3Ga) 3.35 2.71 3.00 2.88 3.09 0.63", "O 121 (In4) 3.40 2.22 2.22 2.13 2.31 0.89", "O 124 (In2Ga, was In2Ga2) 3.57 2.92 4.64 4.33 4.87 0.51", "Ga 55 (4 O, was 5 O) 3.67 7.2 15.7 15.7 16.0 0.23", "O 83 (In3) 3.77 3.58 3.02 2.73 3.21 0.85", "O 92 (In2Ga) 3.79 5.46 4.64 4.37 4.86 0.59", "O 104 (InGa2) 3.94 4.66 5.62 5.17 5.87 0.23", "In 23 (5 O) 3.97 254 260 254 278 0.47", "O 86 (In4) 3.99 2.40 2.16 2.13 2.18 0.47"]}, "run_times": ["r²SCAN ground state, with core levels and field gradients, in VASP, 2 runs (168 to 169 atoms): 664 to 711 s each on 16 vCPUs (AMD EPYC).", "LAK ground state, with core levels and field gradients, in VASP (169 atoms): 1,194 s on 16 vCPUs (Intel Xeon).", "HSE06 ground state, with core levels and field gradients, in VASP (169 atoms): 2,850 s on 16 vCPUs (Intel Xeon)."]}